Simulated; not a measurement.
{"step": "Ni(tmeda)Cl* + AlH(CH3)2Cl* → Ni(tmeda)(CH3)Cl* + AlH(CH3)Cl*", "abbreviations": {"tmeda": "tetramethylethylenediamine, C6H16N2"}, "face": "NiAl(100)", "about": "Part of a network of reactions for the thermal atomic layer deposition of NiAl on itself. The slab was cut from the crystal at rev-vdW-DF2's lattice (a = 2.881 Å), and is 8.6 Å thick, with its lowest 57% of atoms held and Al outermost. In rev-vdW-DF2 its surface energy is 26% above that of the lowest face that was tried, (110), at chemical potentials midway between those of the film's equilibria with its two neighbouring solids. In rev-vdW-DF2's tests of this slab with Cl, CO and an adatom, a finer k-mesh than the energies' moved an energy of adsorption by up to 0.02 eV (1.4%), a wider cell (where the site was the same) by 0.007 eV (0.4%), and more held layers by 0.03 eV (1.9%), where the percentages are of those energies' mean size.", "method": "Plane-wave PAW DFT in our DFT code. rev-vdW-DF2 made the structures and vibrations, from starts that learned potentials proposed, and r²SCAN+rVV10, optB88-vdW and RPBE are single points on those structures. optB88-vdW is close kin to rev-vdW-DF2, so their agreement shows little, and RPBE has no dispersion, so it binds large fragments too weakly. A star marks what is adsorbed. Each fragment is alone in its cell on a clean face, where a film that grows is crowded and rough. Energies are electronic, with no zero-point energy unless they say so. The slab is Al72Ni54, with its lowest 72 atoms held, in a cell of 1.49 nm² by 27.5 Å, with a dipole correction. Its k-mesh is 2×2 shifted for structures and 3×3 shifted for energies, which are extrapolated from a Gaussian smearing of 0.2 eV. Each energy had a search for lower electronic states. rev-vdW-DF2's also tested for a magnet, and the other methods have spin only where it found one. Wavenumbers are with the slab held still, so by the reduced mass the stretch of a bond to one of its atoms is too low, by up to about half where that atom is much the lighter. Reactants and products are each at their lowest found, and apart, from runs that aren't among those timed here. Atoms count as bonded within 1.22 times the sum of their covalent radii plus 0.1 Å, and hollows of different stacking aren't told apart.", "search": "The learned potential PET-MAD began 36 scans and 80 guesses with the bonds half made, and refined the lowest, which it also tried at 24 other places. Another learned potential climbed from 32 copies of the lowest tops. DFT tried 1 of the lowest paths, and a lower one may exist. Moves between sites and conformers are taken to be faster than the step. One calculator jumped between all these structures, which is the likely cause of any warning on its trajectory's energy.", "known_errors": ["Against 15 barriers of small molecules on Ru, Rh, Ir and NiAl, derived from measurements (three are those of functionals that match molecular beams, one of them RPBE), the mean absolute error was 0.41 eV (46% of the mean size) in rev-vdW-DF2, 0.50 (55%) in r²SCAN+rVV10, 0.35 (39%) in optB88-vdW and 0.16 (18%) in RPBE. On average rev-vdW-DF2 put the 7 from the gas 0.56 eV (77%) too low, the 5 splittings on the surface 0.29 eV (31%) too low and the 3 recombinations 0.28 eV (22%) too high. In rev-vdW-DF2, 29 differences between them of over 0.2 eV (0.87 on average) were 58% off, and 86% had the right sign. So rev-vdW-DF2 missed our pass mark (0.2 eV and 25%, with differences under 50% off and 85% right in sign). RPBE met it. Trends between faces are barely tested. No measured case had a halogen, a precursor or a large ligand, or was on Mo or a silicide.", "In all 26 whole reactions that were checked against tabulated enthalpies (of metal halides, carbonyls and RuO₄), all four methods put the way from the gaseous precursor to the film too far uphill, by a mean 1.6 to 1.9 eV a molecule (47% to 57% of the mean size). Their spread doesn't show this error, and how it's shared among the steps is unknown.", "A random 162 steps were searched again on PET-MAD alone, about three times as hard and from another seed. In rev-vdW-DF2 its top was over 0.1 eV lower (about 14% of a typical barrier) in 24, and that much higher in 11. Only 10 of the lower ones were converged saddles that lead to the products, and those were at most 0.5 eV lower.", "As a test of the program alone, VASP made r²SCAN+rVV10 single points on the same structures for 1099 steps of smaller fragments without spin. Its barriers differed from our DFT code's by a mean 0.004 eV (0.6% of their mean size), and by at most 0.03."], "outcome": "On the lowest proposed path DFT couldn't converge this step's saddle, so the barrier is only an estimate, which may be too high or too low. The top is no stationary point: DFT relaxed it with its reacting coordinates held where PET-MAD's path was highest, and with springs on any other bond within the adsorbate that was about to part. ", "reaction_energy_eV": {"rev-vdW-DF2": 0.8, "r²SCAN+rVV10": 0.79, "optB88-vdW": 0.75, "RPBE": 0.37, "range": "0.43 eV, 63% of their mean size (0.05 eV without RPBE)", "signs": "agree"}, "in_rev-vdW-DF2": {"apart": {"Ni(tmeda)Cl*": "Ni to 4 Al and 1 Ni; N to 1 Al; Cl to 1 Al", "AlH(CH3)2Cl*": "Al to 3 Al; C to 1 Al; Cl to 1 Al; H to 1 Al", "AlH(CH3)Cl*": "Al to 2 Al; Cl to 1 Al; H to 1 Al", "Ni(tmeda)(CH3)Cl*": "Ni to 4 Al; C to 1 Al; Cl to 1 Al"}, "at_the_top": {"bonds_to_the_slab_Å": {"Ni1–Al(s)": [2.34, 2.38, 2.65, 2.71], "Ni1–Ni(s)": [2.72], "N17–Al(s)": [2.28], "Cl26–Al(s)": [2.3], "Al27–Al(s)": [2.55, 2.91], "C32–Al(s)": [2.09], "Cl36–Al(s)": [2.33], "H37–Al(s)": [1.69]}, "own_bonds_Å": {"Ni1–N6": 2.17, "C2–N6": 1.48, "N6–C7": 1.48, "N6–C11": 1.49, "C11–C14": 1.53, "C14–N17": 1.51, "N17–C18": 1.49, "N17–C22": 1.48, "Ni1–Cl26": 2.44, "Al27–C28": 1.98, "Al27–C32": 2.48, "Al27–H35": 2.02, "Al27–Cl36": 2.58, "Al27–H37": 1.84}, "bader_charge_e": -3.59, "bader_charges_e": {"Ni1": -0.72, "C2": 0.28, "N6": -0.92, "C7": 0.29, "C11": 0.28, "C14": 0.27, "N17": -1.07, "C18": 0.27, "C22": 0.27, "Cl26": -0.79, "Al27": 1.25, "C28": -0.68, "C32": -0.77, "Cl36": -0.88}, "work_function_eV": {"clean": 4.24, "with_it": 3.22}, "d_band_centre_of_the_bonded_atoms_when_clean_eV": -1.97, "largest_move_of_a_slab_atom_Å": 0.19, "wavenumbers_cm-1": "106i 36 73 73 75 87 91 98 112 115 127 129 134 141 151 157 161 191 201 202 207 221 225 234 236 243 270 282 292 304 324 337 347 366 406 442 449 471 492 509 562 595 608 635 647 661 770 802 846 953 963 991 1004 1026 1043 1051 1075 1084 1116 1131 1166 1168 1172 1210 1219 1227 1267 1302 1328 1353 1373 1382 1388 1396 1400 1407 1411 1419 1422 1423 1424 1428 1437 1442 1445 1451 1458 1462 1505 2830 2835 2859 2878 2896 2898 2901 2903 2916 2917 2973 2974 2978 2985 3003 3007 3016 3021 3027 3033 3049 3057", "structure_Å": "Ni1 0.00 0.00 1.44; C2 -1.83 1.19 3.38; H3 -2.22 0.16 3.41; H4 -2.12 1.72 4.31; H5 -2.28 1.71 2.52; N6 -0.36 1.16 3.24; C7 0.18 0.53 4.47; H8 -0.13 1.11 5.36; H9 -0.21 -0.49 4.55; H10 1.28 0.48 4.44; C11 0.11 2.57 3.14; H12 -0.26 3.13 4.03; H13 -0.38 3.01 2.26; C14 1.63 2.71 3.03; H15 2.04 1.92 2.39; H16 2.09 2.62 4.04; N17 2.12 4.01 2.44; C18 3.50 4.22 2.95; H19 3.49 4.29 4.05; H20 4.15 3.39 2.64; H21 3.90 5.16 2.53; C22 1.31 5.15 2.94; H23 1.76 6.09 2.58; H24 0.27 5.09 2.57; H25 1.30 5.16 4.04; Cl26 -0.19 -2.26 2.37; Al27 5.02 -0.05 2.12; C28 5.49 0.37 4.00; H29 6.22 1.20 3.99; H30 4.65 0.68 4.65; H31 5.98 -0.49 4.47; C32 2.58 -0.48 2.21; H33 2.42 -1.54 2.43; H34 1.65 0.04 2.51; H35 3.22 -0.10 3.04; Cl36 4.77 -2.62 2.25; H37 4.41 1.63 1.67; Ni(s) 0.31 -0.29 -1.25; Al(s) -1.85 -0.17 -0.04; Al(s) 0.18 1.79 -0.06; Al(s) 2.37 -0.23 0.15; Al(s) 0.22 -2.28 0.10; Al(s) 2.22 3.87 0.17; Al(s) 4.37 1.82 -0.01; Al(s) 6.42 -0.24 0.00; Al(s) 4.38 -2.31 -0.03"}}, "notes": ["Whatever has over nine atoms other than H is in a wider cell than the rest. Each energy is taken against its own cell's clean slab."], "run_times": ["a search for a fragment's poses with the learned potential PET-MAD (152 atoms): 1,132 s on 16 vCPUs (AMD EPYC).", "a search for a step's saddles with the learned potential PET-MAD (163 atoms): 7,922 s on 16 vCPUs (AMD EPYC).", "rev-vdW-DF2 search for a saddle and its ends in our DFT code, with the learned potential PET-MAD choosing the steps (163 atoms): 4,196 s on 16 vCPUs (Intel Xeon).", "rev-vdW-DF2 relaxation of a slab in our DFT code (126 atoms): 69 s on 16 vCPUs (Intel Xeon).", "rev-vdW-DF2 single point on a slab in our DFT code, with a search for lower electronic states, 3 runs (126 to 163 atoms): 41 to 721 s each on 16 vCPUs (AMD EPYC).", "r²SCAN+rVV10 single point on a slab in our DFT code, with a search for lower electronic states, 2 runs (126 to 163 atoms): 311 to 947 s each on 16 vCPUs (Intel Xeon).", "optB88-vdW single point on a slab in our DFT code, with a search for lower electronic states, 2 runs (126 to 163 atoms): 259 to 279 s each on 16 vCPUs (Intel Xeon).", "RPBE single point on a slab in our DFT code, with a search for lower electronic states, 2 runs (126 to 163 atoms): 196 to 220 s each on 16 vCPUs (Intel Xeon).", "searches for saddles and their ends with a learned potential, and not DFT (163 atoms): 34 s on one shared H100.", "rev-vdW-DF2 force constants of an adsorbate by finite differences in our DFT code, 7 runs (163 atoms): 811 to 3,259 s each on 16 vCPUs (AMD EPYC, Intel Xeon)."]}